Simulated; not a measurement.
{"property": "capture of carriers at a defect's level", "host": "Hf₀.₅Zr₀.₅O₂ in hafnia's polar orthorhombic form, with Hf and Zr in alternate (001) planes", "formula": "HfZrO4", "space_group": "Pc", "defect": "an interstitial H next to an interstitial H", "symbol": "H_i–H_i", "level": "(+1/0)", "method": "Every value is calculated by DFT, and not measured, in our plane-wave PAW DFT code. Each is under its method's name: the screened hybrid HSE06; DD-r²SCAN, which is r²SCAN with a share of 1/ε∞ = 0.205 of unscreened exact exchange; the middle-range hybrid HISS; or plain r²SCAN, whose gap is too narrow. The cell has 144 sites, on r²SCAN's lattice, with one mean-value k-point and smooth cutoffs centred on 510 eV (HSE06 and HISS) and 540 eV (DD-r²SCAN and r²SCAN). Each charge's start came from a search of many sites, shapes and spins in r²SCAN and HSE06, on an earlier build. HSE06 relaxed those starts. To find two states that a downhill path joins, one charge's structure is then given the other charge and relaxed. Each method relaxed both states at those spins, and followed each along the line through the minima, with closed shells kept unpolarised. Lower electronic states were searched for at both minima's structures, and not at the other points. The points take a looser SCF tolerance than the default, which moved a test's energy by under 0.2 meV. Where the carrier leaves its orbital on the defect, the difference of the two curves is extended as a straight line. Levels have Kumagai and Oba's correction (Phys. Rev. B 89, 195205), and count from that method's own band edges. The ions beyond the cell are added, as a second vibration that a point charge displaces, to the relaxation energies, Huang–Rhys factors, light, barriers and cross-sections. Cross-sections follow Alkauskas, Yan and Van de Walle (Phys. Rev. B 90, 075202), on each method's anharmonic curves. All take HSE06's electron–phonon coupling with the bands within 26 meV of the edge, uncorrected for the cell's charge, and a point charge's Sommerfeld factor at HSE06's harmonic mean mass. That analysis is by our own code. There is no spin–orbit coupling, dispersion term, vibrational entropy or narrowing of the gap by vibrations.", "lab_check": {"result": "This kind missed most of the marks that were set before it was compared with measurements. Only its levels passed. The figures are HSE06's, mostly for Si, Ge and GaN, and no gate oxide or silicon nitride was checked.", "levels": "Passed in HSE06 and DD-r²SCAN, and missed in the other two. 55 of 57 were found, and missed by 0.13 eV on average (10% of the gap), and by up to 0.67. DD-r²SCAN's missed by 0.13, HISS's by 0.18 and r²SCAN's by 0.28. Differences within a host missed by 0.14 eV, which is 90% of their mean size, though those over 0.2 eV had the right sign in 93% of pairs. The only three in oxides (Ga₂O₃ and ZnO) were all about 0.4 eV too shallow (34 to 71% of their depth). HSE06's gaps of GaN and AlN are 8% too narrow, and the other hybrids' 5 to 16% too wide. Oxides' gaps may be further off.", "relaxation_energies": "Missed. 20 were too large by 0.17 eV on average (53% of the measured mean), as an offset and not a factor, and the other hybrids' were larger still. In GaN about 0.07 eV of that comes from how the measured ones are defined. Changes within a host were good to 28%, and those over 0.1 eV had the right sign in 96% of pairs. Ten phonon energies were 37% too low, largely as they leave out the ions beyond the cell.", "light": "Missed. All 16 energies were too low, by 0.45 eV on average (17%; DD-r²SCAN's missed by 12% and HISS's by 11%) and by up to 1.3 in ZnO, though changes over 0.2 eV within a host all had the right sign. Ten widths in GaN were within 11% on average, but their order was unreliable.", "cross_sections": "Missed badly. 30 of 44 got a value. The 16 that release under three times their relaxation energy were off by a median factor of 10, and by up to 10⁵. The other 14 were off by a median factor of about 6,000, and by up to 10¹⁰ or more, nearly all too low, as were all 7 at attractive centres.", "barriers": "Missed. The cross-sections' own had a value for only 11, which missed by 0.02 eV on average, or as much as their size. Of the 16 classical barriers on the curves, 8 were under 0.1 eV, and the rest were 0.12 to 2.3 eV. So a high barrier or a small cross-section here doesn't show that the real capture is slow."}, "known_error": "A random sample, of 69 levels of 25 defects, was repeated in HSE06 in a cell about twice as large, at one k-point. In gaps over 2 eV the levels moved by 0.3% of the gap on average, the relaxation energies by 1.5% of their mean and the barriers by 5% of theirs. In narrower gaps those were 1.3%, 7% and 27%, the last mostly in a few cases. Cross-sections typically moved under twofold, but at worst by over 10⁵ (in Ge). By the later, fuller set of those repeats, about one in nine distances between the minima, and one in seven Huang–Rhys factors, moved by 10% or more. Searching 26 crossings in all coordinates changed their barriers by about 20% of their mean, and lowered 5 by over 0.1 eV. In a small cell, VASP's HSE06 repeated 172 sums of the two relaxation energies to 0.3% of their mean in the wider gaps, and to 0.5% in the narrower. In one more it ended in another electronic state, and was 55% higher. A barrier that rests on an extended curve is rough. Searching 61 defects again, with three times the random moves, found a lower state at 7 of their 183 stable charges (4%).", "definitions": "Q is the mass-weighted distance along the straight line from the higher charge's minimum (x = 0) to the lower's (x = 1). A charge's relaxation energy is its energy at the other's structure above its own minimum. Its phonon energy is from the cell's curvature along Q about that minimum, and its Huang–Rhys factor counts the phonons in its relaxation. A barrier on the curves is the least classical energy at which the two states meet, with the carrier at its band's edge. Tunnelling or a crossing off the line can make a real activation energy far lower, and a repulsive centre's field adds to it. Marcus's is (released − λ)²/4λ, for the mean relaxation energy λ, where the two are within twofold. A capture is inverted if it releases more than the final charge's relaxation energy. Light's energies are vertical ones, between the level and that band's edge. They're given where they lie in the gap and both charges keep the carrier on the defect, and don't show that it glows. A width is at half height, for a Gaussian. It takes one vibration along the line for all those in the cell, and so is narrower than they would give wherever soft and stiff ones both take part. A cross-section is for direct capture by many phonons alone, into one final structure, and is the coefficient over √(3kT/m), with the density-of-states mass. It leaves out capture through excited or hydrogen-like states, other vibrations, Auger capture and light, so a real one can be far larger. The carrier is taken to be in its band, though many oxides trap holes by themselves. A host's atom between the sites, with an empty site beside it, has sometimes just swung aside by about 1 Å, with its bonds whole. A small v is a vacancy.", "notes_with_values_in_HSE06_unless_they_name_another_method": ["In this host HSE06 traps a hole with no defect, about 0.35 eV from its band's edge. So a defect binds one only by as much as its level is deeper than that.", "Some of these results are doubtful; see the notes after them."], "band_gap_eV": {"HSE06": 5.62, "DD-r²SCAN": 6.33, "HISS": 6.49, "r²SCAN": 4.47}, "level_above_valence_band_eV": {"HSE06": 5.11, "DD-r²SCAN": 5.55, "HISS": 5.87, "r²SCAN": 4.31}, "distance_between_the_minima_u½Å": {"HSE06": 3.13, "DD-r²SCAN": 2.92, "HISS": 2.98, "r²SCAN": 3.29}, "longest_move_of_an_atom_Å": {"HSE06": 0.32, "DD-r²SCAN": 0.28, "HISS": 0.28, "r²SCAN": 0.36}, "part_of_each_relaxation_energy_from_ions_beyond_the_cell_eV": 0.29, "states": [{"charge": 1, "net_spin_μB": 1, "structure_in_HSE06": "One H lies between the sites, with 1 O at 0.97 Å. One H lies between the sites, with 1 O at 0.97 Å. Those two atoms are 3.81 Å apart.", "relaxation_energy_eV": {"HSE06": 1.03, "DD-r²SCAN": 1.02, "HISS": 1.08, "r²SCAN": 0.95}, "phonon_energy_meV": {"HSE06": 24, "DD-r²SCAN": 25, "HISS": 26, "r²SCAN": 21}, "Huang_Rhys_factor": {"HSE06": 34.0, "DD-r²SCAN": 33.0, "HISS": 34.0, "r²SCAN": 36.0}}, {"charge": 0, "net_spin_μB": 0, "structure_in_HSE06": "One H lies between the sites, with 1 O at 0.96 Å. One H lies between the sites, with 1 O at 0.97 Å. Those two atoms are 3.83 Å apart. Of the host's other atoms, these have drawn together: Hf–O from 3.28 to 2.66 Å.", "relaxation_energy_eV": {"HSE06": 0.77, "DD-r²SCAN": 0.82, "HISS": 0.89, "r²SCAN": 0.51}, "phonon_energy_meV": {"HSE06": 25, "DD-r²SCAN": 27, "HISS": 28, "r²SCAN": 22}, "Huang_Rhys_factor": {"HSE06": 23.0, "DD-r²SCAN": 23.0, "HISS": 25.0, "r²SCAN": 14.0}}], "electron_capture": {"reaction": "H_i–H_i(+1) + e⁻ → H_i–H_i(0)", "centre": "attractive", "energy_released_eV": {"HSE06": 0.51, "DD-r²SCAN": 0.78, "HISS": 0.63, "r²SCAN": 0.15}, "barrier_on_the_curves_eV": {"HSE06": 0.03, "DD-r²SCAN": 0.0, "HISS": 0.03}, "Marcus's_barrier_eV": {"HSE06": 0.04, "DD-r²SCAN": 0.01, "HISS": 0.03, "r²SCAN": 0.12}, "absorbed_light_that_frees_the_carrier_eV": {"HSE06": 1.54, "DD-r²SCAN": 1.8, "HISS": 1.71, "r²SCAN": 1.11}, "doubts_on_the_cross_section": "A value over 2.4e-14 cm² passes what s-wave scattering allows at 300 K, so it only shows that the capture is very fast.", "direct_multiphonon_cross_section_at_300_K_cm²": {"HSE06": 6.3e-14, "DD-r²SCAN": 1.5e-13, "HISS": 5.9e-14, "r²SCAN": 7.4e-15}, "its_range_among_the_hybrids_in_decades": 0.4, "in_HSE06": {"coupling_eV_per_u½Å": 0.023, "coupling_taken_at": "H_i–H_i(0)", "Sommerfeld_factor_at_300_K": 9.2, "coefficient_at_300_K_cm³_per_s": 5.5e-07, "cross_section_cm²": {"150 K": 1.2e-13, "450 K": 4.5e-14}, "its_activation_energy_near_300_K_eV": -0.02}}, "hole_capture": {"reaction": "H_i–H_i(0) + h⁺ → H_i–H_i(+1)", "centre": "neutral", "energy_released_eV": {"HSE06": 5.11, "DD-r²SCAN": 5.55, "HISS": 5.87, "r²SCAN": 4.31}, "barrier_rests_on_an_extended_curve_in": "HSE06, DD-r²SCAN, HISS and r²SCAN", "barrier_on_the_curves_eV": {"HSE06": "over 2.5", "DD-r²SCAN": "over 2.5", "HISS": "over 2.5", "r²SCAN": "over 2.5"}, "Marcus's_barrier_eV": {"HSE06": "over 2.5", "DD-r²SCAN": "over 2.5", "HISS": "over 2.5", "r²SCAN": "over 2.5"}, "emitted_light_eV": {"HSE06": 4.08, "DD-r²SCAN": 4.53, "HISS": 4.78, "r²SCAN": 3.36}, "its_width_at_0_K_eV": {"HSE06": 0.5, "DD-r²SCAN": 0.5, "HISS": 0.51, "r²SCAN": 0.48}, "doubts_on_the_cross_section": "In HSE06 the capture releases over three times its relaxation energy, where one vibration gives far too little, and other routes usually take over.", "direct_multiphonon_cross_section_at_300_K_cm²": {"HSE06": "under 1e-24", "DD-r²SCAN": "under 1e-24", "HISS": "under 1e-24", "r²SCAN": "under 1e-24"}, "in_HSE06": {"coupling_eV_per_u½Å": 0.028, "coupling_taken_at": "H_i–H_i(0)", "Sommerfeld_factor_at_300_K": 1.0}}, "agreement_between_methods": {"the_level_lies": {"in the gap's upper half": "HSE06, DD-r²SCAN, HISS and r²SCAN"}, "the_lower_barrier_on_the_curves_is": {"the electron's": "HSE06, DD-r²SCAN, HISS and r²SCAN"}, "the_electron's_capture_is": {"not inverted": "HSE06, DD-r²SCAN, HISS and r²SCAN"}, "the_hole's_capture_is": {"inverted": "HSE06, DD-r²SCAN, HISS and r²SCAN"}, "range_of_λ_among_the_hybrids_as_percent_of_its_mean": 9}, "atoms_in_HSE06": {"orbital_that_takes_the_carrier": "By Löwdin's projections at x = 0.5 and one k-point, which can make like atoms differ, it has 30% on Zr3 (mostly d), 25% on Zr2 (mostly d) and 18% on Hf4 (mostly d), and 60% on the half of the atoms that is furthest from the defect.", "bonds_and_near_distances_that_change_most_Å_from_+1_to_0": ["Hf3–O11 3.070 → 2.660", "Zr3–O10 2.377 → 2.518", "Zr2–Zr3 3.33 → 3.20", "Hf4–O13 2.129 → 2.217", "O12–Zr4 2.289 → 2.363", "Zr2–O5 2.221 → 2.282", "O9–Hf2 2.090 → 2.032"], "columns": "atom | place at x = 0, in Å from the defect's middle | move to x = 1, in Å | moments at x = 0 and 1, in μB | Bader charges likewise", "nearest_atoms": ["H1 | 1.40 -0.03 1.28 | -0.01 -0.04 0.03 | 0.00 0.00 | 0.57 0.57", "H2 | -1.40 0.03 -1.28 | -0.01 0.08 0.01 | 0.00 0.00 | 0.58 0.58", "O1 | 0.70 0.53 0.94 | 0.01 -0.03 0.02 | 0.00 0.00 | -1.31 -1.31", "O2 | -0.67 0.55 -1.64 | 0.01 0.03 0.00 | 0.01 0.00 | -1.32 -1.32", "O3 | -2.47 -1.37 -2.25 | 0.01 0.00 0.01 | 0.00 0.00 | -1.40 -1.40", "O4 | 2.50 -1.40 0.27 | 0.00 -0.01 -0.01 | 0.00 0.00 | -1.39 -1.39", "O5 | -3.21 1.30 -1.72 | 0.00 0.01 -0.01 | 0.00 0.00 | -1.38 -1.38", "O6 | 3.20 1.26 0.81 | 0.00 -0.01 -0.02 | 0.00 0.00 | -1.39 -1.39", "O7 | 2.73 -1.40 2.78 | 0.00 0.00 -0.01 | 0.00 0.00 | -1.39 -1.40", "Hf1 | -1.16 -0.47 -3.66 | 0.01 0.01 0.01 | 0.00 0.00 | 2.77 2.76", "Zr1 | 1.23 -0.52 -1.11 | -0.01 0.01 0.01 | 0.00 0.00 | 2.72 2.71", "Hf2 | 1.56 2.41 1.59 | 0.03 -0.02 0.00 | 0.03 0.00 | 2.76 2.75", "Zr2 | -1.50 2.48 -0.95 | 0.02 0.07 0.02 | 0.26 0.00 | 2.56 2.45", "O8 | -2.00 1.25 0.82 | -0.01 -0.01 0.01 | 0.00 0.00 | -1.38 -1.38", "O9 | 0.00 3.11 0.39 | 0.06 -0.10 0.01 | 0.05 0.00 | -1.43 -1.41", "Hf3 | 1.46 7.30 -3.52 | -0.06 -0.06 0.07 | 0.01 0.00 | 2.79 2.79", "Zr3 | 1.05 4.62 -0.97 | -0.10 0.01 0.06 | 0.30 0.00 | 2.54 2.28", "O10 | 2.73 3.58 -2.30 | 0.02 -0.02 -0.02 | 0.00 0.00 | -1.38 -1.38", "Hf4 | -1.13 4.64 1.54 | 0.01 -0.03 -0.09 | 0.11 0.00 | 2.72 2.51", "O11 | -0.61 5.73 -1.87 | 0.15 0.17 -0.23 | 0.04 0.00 | -1.38 -1.39", "O12 | 0.11 8.36 -2.29 | 0.02 0.07 0.01 | 0.00 0.00 | -1.38 -1.37", "O13 | -0.63 5.66 3.34 | 0.01 0.01 0.00 | 0.00 0.00 | -1.36 -1.36", "Zr4 | -1.49 7.33 -1.02 | 0.01 -0.06 0.02 | 0.02 0.00 | 2.74 2.73"]}, "curves_in_HSE06": {"columns": "x | Q in u½Å | the cell's energy in eV above its own minimum, of H_i–H_i(+1) | of H_i–H_i(0). Brackets mark a point that the curve leaves out, as one charge's electrons are changing their state there or before it, and a dash one that wasn't obtained.", "points": ["-1.97 | -6.16 | 2.613 | –", "-1.72 | -5.39 | 1.862 | –", "-0.95 | -2.98 | 0.546 | (0.963)", "-0.45 | -1.40 | 0.134 | 0.700", "0.00 | 0.00 | 0.000 | 0.484", "0.25 | 0.78 | 0.043 | 0.319", "0.50 | 1.56 | 0.176 | 0.159", "0.75 | 2.35 | 0.406 | 0.044", "1.00 | 3.13 | 0.741 | 0.000", "1.46 | 4.57 | 1.663 | 0.179", "1.82 | 5.70 | (2.712) | 0.631", "2.19 | 6.84 | (4.100) | 1.433", "2.54 | 7.95 | (5.858) | 2.644"]}, "host_crystal": {"primitive_cell_Å": ["0.0000 5.0511 0.0000", "-0.0077 0.0000 5.0781", "5.2654 0.0000 -0.0080"], "supercell_matrix": [[-2, 1, -1], [1, -2, -1], [-1, -2, 1]], "nearest_image_Å": 12.5, "means_over_directions_in_r²SCAN": {"optical_permittivity": 4.88, "static_permittivity": 23.6, "mean_longitudinal_optical_phonon_meV": 83}, "masses_of_one_band_and_valley_in_HSE06": {"electron": {"density_of_states": 1.8, "harmonic_mean": 1.8}, "hole": {"density_of_states": 2.5, "harmonic_mean": 1.7}}}, "notes_on_the_results": {"notes_with_values_in_HSE06_unless_they_name_another_method": ["H_i–H_i(+1) is never the lowest charge (a negative U), by at least 1.29 eV: +2 and 0 are equal at 3.81 eV from the valence band's edge.", "This H_i–H_i(0) lies 2.59 eV above the lowest that was found at that charge, and so is metastable. The level between the two charges' lowest states is at 2.52 eV from the valence band's edge.", "At the other charge's structure H_i–H_i(0) has a lower electronic state than the one whose values are given: by 0.09 eV in HSE06 (net spin 2 μB), 0.09 eV in DD-r²SCAN (net spin 2 μB), 0.11 eV in HISS (net spin 0 μB) and 0.11 eV in r²SCAN (net spin 2 μB).", "The carrier lies on a few of the host's atoms, with much of it far from the defect. So this is probably the host's own polaron, held at most by the defect's charge and strain."]}, "run_times": ["HSE06 relaxation and search for lower electronic states in our DFT code, 4 runs (146 atoms): 27 to 53 s each on one H100.", "HSE06 in our DFT code: both charges' relaxations, the points of both curves, and the searches for lower electronic states (146 atoms): 251 s on one H100.", "HSE06 relaxation of the perfect supercell, and band edges in the primitive cell, in our DFT code (144 atoms): 24 s on one H200.", "HSE06 electron–phonon couplings with the band edges in our DFT code (146 atoms): 63 s on one H100.", "DD-r²SCAN in our DFT code: both charges' relaxations, the points of both curves, and the searches for lower electronic states (146 atoms): 357 s on one H100.", "DD-r²SCAN relaxation of the perfect supercell, and band edges in the primitive cell, in our DFT code (144 atoms): 24 s on one H200.", "HISS in our DFT code: both charges' relaxations, the points of both curves, and the searches for lower electronic states (146 atoms): 334 s on one H100.", "HISS relaxation of the perfect supercell, and band edges in the primitive cell, in our DFT code (144 atoms): 34 s on one H200.", "r²SCAN in our DFT code: both charges' relaxations, the points of both curves, and the searches for lower electronic states (146 atoms): 1,375 s on 32 vCPUs (AMD EPYC 9755).", "r²SCAN relaxation of the perfect supercell, and band edges in the primitive cell, in our DFT code (144 atoms): 17 s on 32 vCPUs (AMD EPYC)."]}